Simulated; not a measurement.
{"formula": "Cu3TiO4", "space_group": "Pnnm", "property": "a calculation that gave no result", "of": {"calculation": "magnetocrystalline anisotropy", "settings": {"functional": "r2SCAN", "self-consistent": false}}, "method": {"name": "magnetocrystalline anisotropy, for the crystal as relaxed in r²SCAN+U (U = 3 eV on Cu and 1.4 eV on Ti)", "program": "dft"}, "notes": ["The remaining notes are on the crystal's structure and ground state.", "In our tests on ten oxides and oxychlorides of divalent Cu, the gap in r²SCAN with a U missed measured ones by 0.4 eV on average, and was from 1.0 too narrow to 0.4 too wide.", "r²SCAN+U can choose the wrong magnetic order, or give one to a crystal that really has none."], "structure": {"cell": {"a": 5.652, "b": 11.27, "c": 2.945}, "sites": [["Cu", "2a", 0, 0, 0], ["Cu", "4g", 0.3596, 0.2631, 0], ["Ti", "2c", 0, 0.5, 0], ["O", "4g", 0.3219, 0.4257, 0], ["O", "4g", 0.399, 0.1014, 0]], "relaxed_in": "r²SCAN+U (U = 3 eV on Cu and 1.4 eV on Ti)", "starting_structure": "a calculated one from the Materials Project"}, "ground_state": {"method": "r²SCAN+U", "program": "dft", "energy_above_hull_meV_per_atom": 20, "magnetic_order": "antiferromagnetic"}, "notes_on_the_results": {"notes": ["The anisotropy is not settled, since the spins' response to spin–orbit coupling comes out unstable. An unstable response may be the method's fault, or the calculated collinear order may be no minimum.", "The remaining notes are on the crystal's structure and ground state.", "The crystal's relaxation began in space group P2_1/c with 16 atoms in the primitive cell, and ended within 0.03 Å of the higher symmetry of space group Pnnm."]}, "run_times": {"this_calculation": ["r²SCAN single point with force-theorem magnetic anisotropy, stopped by an error, 3 runs (32 atoms, 32 k-points, spin-polarised): 2.2 to 3.2 min each on 16 vCPUs (AMD EPYC), summing to 7.9 min."]}}